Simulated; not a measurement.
{"formula": "Ce6Si4S17", "space_group": "P-1", "property": "relaxed structure and ground state", "method": {"name": "r²SCAN", "program": "dft", "in_general": "The crystal is relaxed with density functional theory in a plane-wave PAW code, using r²SCAN, a meta-GGA functional, with spin. DFT starts from a learned potential's guess (PET-MAD or PET-OMat) where that lies near the starting structure, and from the starting structure too where the guess goes far. A few collinear magnetic orders are tried wherever a moment survives, and the relaxation keeps the starting symmetry unless such an order lowers it. All this is at 0 K, for perfectly ordered crystals, without zero-point energy, spin–orbit coupling, a Hubbard U or long-range dispersion forces."}, "notes": ["r²SCAN leaves the 4f electron of trivalent Ce at the Fermi level, which can make an insulator a metal. A partly filled 4f shell has several states in r²SCAN, and a calculation can end in one that is up to 0.1 eV per atom above the lowest."], "values": {"volume_Å3_per_atom": 23.84, "density_g_per_cm3": 3.86, "formation_energy_eV_per_atom": -1.726, "cohesive_energy_eV_per_atom": 5.16, "band_gap_eV": 0.58, "least_direct_gap_eV": 0.58, "magnetic_order": "ferrimagnetic", "net_spin_moment_μB_per_formula_unit": 2.0, "largest_atomic_spin_moment_μB": 1.0}, "structure": {"cell": {"a": 9.004, "b": 10.058, "c": 14.372, "alpha": 82.14, "beta": 86.82, "gamma": 89.3}, "sites": [["Ce", "2i", 0.0209, 0.2692, 0.4591], ["Ce", "2i", 0.0826, 0.5804, 0.1668], ["Ce", "2i", 0.1057, 0.8827, 0.8176], ["Ce", "2i", 0.3311, 0.9124, 0.342], ["Ce", "2i", 0.3686, 0.5671, 0.6759], ["Ce", "2i", 0.4472, 0.2376, 0.0009], ["Si", "2i", 0.231, 0.9384, 0.0985], ["Si", "2i", 0.2488, -0.0021, 0.5842], ["Si", "2i", 0.2513, 0.5589, 0.9241], ["Si", "2i", 0.2741, 0.5586, 0.3938], ["S", "2i", 0.0101, 0.8737, 0.1141], ["S", "2i", 0.0152, 0.9934, 0.6232], ["S", "2i", 0.0424, 0.6474, 0.9524], ["S", "2i", 0.0696, 0.6445, 0.7219], ["S", "2i", 0.1063, 0.7003, 0.3456], ["S", "2i", 0.1861, 0.4819, 0.5314], ["S", "2i", 0.2482, 0.1133, 0.1667], ["S", "2i", 0.2568, 0.3858, 0.8521], ["S", "2i", 0.2945, 0.8072, 0.5408], ["S", "2i", 0.2983, 0.4112, 0.3039], ["S", "2i", 0.3084, 0.1316, 0.4632], ["S", "2i", 0.3212, 0.9814, 0.9572], ["S", "2i", 0.3395, 0.4999, 0.0569], ["S", "2i", 0.3557, 0.0256, 0.7061], ["S", "2i", 0.3666, 0.7839, 0.1657], ["S", "2i", 0.3833, 0.7097, 0.8402], ["S", "2i", 0.4809, 0.6539, 0.3943]], "relaxed_in": "r²SCAN", "starting_structure": "a measured one from the Crystallography Open Database", "before_relaxation": {"space_group": "P-1", "cell": {"a": 8.958, "b": 10.002, "c": 14.265, "alpha": 82.19, "beta": 86.89, "gamma": 89.51}, "sites": [["Ce", "2i", 0.0225, 0.2687, 0.4591], ["Ce", "2i", 0.0816, 0.5789, 0.1666], ["Ce", "2i", 0.1061, 0.8846, 0.8183], ["Ce", "2i", 0.3303, 0.9135, 0.3421], ["Ce", "2i", 0.372, 0.569, 0.6733], ["Ce", "2i", 0.4467, 0.2395, 0.0006], ["Si", "2i", 0.2311, 0.9382, 0.0987], ["Si", "2i", 0.25, 0, 0.5846], ["Si", "2i", 0.2513, 0.559, 0.9227], ["Si", "2i", 0.2735, 0.5567, 0.3949], ["S", "2i", 0.0097, 0.8719, 0.1133], ["S", "2i", 0.0137, 0.9964, 0.6229], ["S", "2i", 0.0422, 0.6473, 0.9524], ["S", "2i", 0.0718, 0.6453, 0.721], ["S", "2i", 0.1059, 0.7, 0.346], ["S", "2i", 0.1841, 0.4821, 0.5327], ["S", "2i", 0.2477, 0.1134, 0.1681], ["S", "2i", 0.2585, 0.3851, 0.8502], ["S", "2i", 0.2946, 0.8095, 0.5402], ["S", "2i", 0.2972, 0.4107, 0.3047], ["S", "2i", 0.3117, 0.1351, 0.4627], ["S", "2i", 0.3215, 0.9808, 0.9572], ["S", "2i", 0.3407, 0.5015, 0.0567], ["S", "2i", 0.3555, 0.0297, 0.7074], ["S", "2i", 0.3674, 0.7844, 0.1666], ["S", "2i", 0.3855, 0.7114, 0.8395], ["S", "2i", 0.4818, 0.652, 0.3981]]}}, "measured": ["Measured at an unlisted temperature: a = 8.958 Å, b = 10.002 Å, c = 14.265 Å, α = 82.19°, β = 86.89° and γ = 89.51° (Gauthier et al., Chemistry of Materials 15, 828, 2003; COD 4002576). The relaxed volume is 1.8% larger. In the measured cell, the relaxed fractional coordinates put every atom within 0.06 Å of its measured place."], "notes_on_the_results": {"notes": ["Relaxed Ce₆Si₄S₁₇: space group P-1, 54 atoms in the primitive cell, 23.84 Å³ per atom, 3.86 g/cm³", "Neighbours: Ce1 and Ce2 have 9 S at 2.79 to 3.44 Å. Ce3, Ce4 and Ce6 have 8 S at 2.88 to 3.28 Å. Ce5 has 7 S at 2.86 to 3.04 Å. Si1, Si2, Si3 and Si4 have 4 S at 2.09 to 2.15 Å [SiS₄ tetrahedron, angles 102 to 118°]. S1, S11, S14 and S17 have 1 Si at 2.09 to 2.11 Å and 2 Ce at 2.86 to 3.02 Å. S2 has 1 Si at 2.15 Å and 4 Ce at 3.02 to 3.39 Å. S3, S5, S6, S7, S8, S9, S12, S13, S15 and S16 have 1 Si at 2.11 to 2.14 Å and 3 Ce at 2.88 to 3.29 Å. S4 has 4 Ce at 2.79 to 2.95 Å. S10 has 1 Si at 2.10 Å and 3 Ce (1 at 3.04, 1 at 3.16 and 1 at 3.44 Å). The shortest Ce–Si distance is 3.57 Å.", "Formation energy: −1.726 eV per atom, from fcc Ce (space group Fm-3m), Si (space group Fd-3m) and orthorhombic S₈ (space group Fddd).", "Magnetism: undecided, since the lowest states are too close to rank with confidence. One has opposed spins and no net moment, and the results here are for another, which is ferrimagnetic, with a net moment of 2.00 μB per formula unit (μ₀M = 0.036 T). Spins are parallel out to 4.30 Å, and opposed in all of the Ce1–Ce4 pairs at 4.39 Å and in all of the Ce3–Ce5 pairs at 4.57 Å. The pairs that S bridges at over 140° are Ce–S–Ce at 5.53 to 6.09 Å (141 to 145°), all opposed; and Ce–S–Ce at 5.62 to 5.81 Å (147 to 155°), all parallel. The moments within atomic spheres, whose radii are about 0.4 of each atom's shortest bond and so grow with it, are Ce1 0.98, Ce2 0.99, Ce3 −1.00, Ce4 −1.00, Ce5 1.00, Ce6 1.00 μB.", "No state is clearly lower than this one, of those found from 51 collinear starts. On the structure relaxed from parallel spins, rougher runs with fewer k-points give the states these energies in meV per Ce, by the share of pairs that are opposed: none of Ce1–Ce5 at 4.30 Å, none of Ce1–Ce4 at 4.39 Å, all of Ce3–Ce5 at 4.57 Å, none of Ce3–Ce6 at 4.97 Å, all of Ce2–Ce3 at 5.50 Å, none of Ce4–Ce5 at 5.53 Å and none at 5.55 Å, −0.3; none of Ce1–Ce5 at 4.30 Å, none of Ce1–Ce4 at 4.39 Å, none of Ce3–Ce5 at 4.57 Å, all of Ce3–Ce6 at 4.97 Å, none of Ce2–Ce3 at 5.50 Å, none of Ce4–Ce5 at 5.53 Å and none at 5.55 Å, −0.3; parallel, −0.3; all of Ce1–Ce5 at 4.30 Å, none of Ce1–Ce4 at 4.39 Å, none of Ce3–Ce5 at 4.57 Å, none of Ce3–Ce6 at 4.97 Å, none of Ce2–Ce3 at 5.50 Å, all of Ce4–Ce5 at 5.53 Å and all at 5.55 Å, 0. The order that ends lowest has none of Ce1–Ce5 at 4.30 Å, all of Ce1–Ce4 at 4.39 Å, all of Ce3–Ce5 at 4.57 Å, all of Ce3–Ce6 at 4.97 Å, all of Ce2–Ce3 at 5.50 Å, all of Ce4–Ce5 at 5.53 Å and all at 5.55 Å opposed. With the full k-points, and relaxed only where that promised a gain, this state lies 0.3 meV per Ce below the state that parallel spins led to. Relaxing this order promised next to no gain, so its structure is the one to which the parallel start relaxed. Some spins of a parallel start turned over by themselves, so there is no relaxed parallel state to compare with. The list leaves out further states, from −0.2 up.", "Band gap (r²SCAN): 0.58 eV, direct, at Γ. Both edges belong to the majority spin."]}, "run_times": {"this_calculation": ["The learned potential PET-MAD, first guess at the structure, which DFT may not use (54 atoms): 14 s on 4 vCPUs (Intel Xeon).", "r²SCAN single point, 44 runs: from 19 min (54 atoms, 12 k-points, spin-polarised, light settings) to 2.7 h (108 atoms, 6 k-points, spin-polarised, light settings) on 16 vCPUs, summing to 40 h.", "r²SCAN single point, 20 runs (spin-polarised): from 18 min (108 atoms, 9 k-points, light settings) to 5.4 h (108 atoms, 18 k-points) on 32 vCPUs, summing to 39 h.", "r²SCAN relaxation, with its SCF unconverged (54 atoms, 18 k-points, spin-polarised): 8.0 min on 16 vCPUs (AMD EPYC).", "r²SCAN relaxation (54 atoms, 18 k-points, spin-polarised, 9 steps): 2.2 h on 32 vCPUs (Intel Xeon).", "r²SCAN single point, with its SCF unconverged, 24 runs: from 6.7 min (108 atoms, 6 k-points, spin-polarised, light settings) to 2.8 h (108 atoms, 18 k-points, spin-polarised) on 16 vCPUs, summing to 16 h.", "r²SCAN single point with band energies, with its SCF unconverged, 6 runs (54 atoms, 36 k-points, spin-polarised): from 13 min to 37 min (both of those: bands at 81 k-points) on 16 vCPUs, summing to 2.1 h.", "r²SCAN single point with band energies, 3 runs (54 atoms, 36 k-points, spin-polarised): from 39 min (bands at 7 k-points) to 64 min (bands at 81 k-points) on 32 vCPUs (AMD EPYC), summing to 2.4 h.", "Together these used 2317 vCPU-hours."]}}